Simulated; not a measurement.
{"formula": "Li2MnTiSe4", "space_group": "P2/m", "property": "orbital make-up of the electronic states", "method": {"name": "r²SCAN, with Löwdin's projections of the states", "program": "our DFT code", "known_error": "In our tests on 61 crystals, our DFT code and VASP agreed within 0.05 eV on a centre and 1 point on a share nine times in ten, but another choice of orbitals often changes a share by 10 to 60% of itself, and typically moves a centre by 0.1 eV, or by 0.3 for an early metal's d and 0.7 for a metal's p."}, "notes": ["Our DFT code projects the states on free atoms' orbitals, made orthogonal by Löwdin's method, and our own script averages over energy, so counts and shares are approximate.", "A shell's centre is the mean energy of the middle 80% of its filled states, over all its element's atoms, and its marks are the means around their 10% and 90% points. Its count includes its share of the bonds, so a formally empty shell has one too.", "Energies are from the Fermi level, and states are counted down to −12 eV, or −17 for Ti 3d and Se 4p. A shell may have gaps between its marks, so its centre is a mean and needn't be a level. Weight in a distant band can pull a mark far out, and the centre too.", "Densities of states are of both spins, and are converged to about 5%, except beside narrow peaks and in dips. Those at the Fermi level are averaged over about 0.1 eV, so beside a steep edge they take in its tail.", "The rest of the states lies in shells that aren't named, such as most elements' outer s, or in no orbital, as between the atoms. Most metals' empty p shells aren't projected on, so their neighbours' counts and shares take in part of that weight.", "These states are calculated without spin–orbit coupling, which would split Se 4p.", "The remaining notes are on the crystal's structure and ground state.", "Without a U, r²SCAN can turn an insulating sulfide or selenide with moments into a metal, as r²SCAN did GaV₄S₈ in our tests, though most such metals had no gap in HSE06 either.", "r²SCAN can give a metal moments that are too large, or that the real one lacks, and can choose the wrong order."], "structure": {"cell": {"a": 6.583, "b": 3.711, "c": 6.687, "beta": 109.21}, "sites": [["Li", "1a", 0, 0, 0], ["Li", "1e", 0.5, 0.5, 0], ["Mn", "1f", 0, 0.5, 0.5], ["Ti", "1g", 0.5, 0, 0.5], ["Se", "2m", 0.2503, 0, 0.7304], ["Se", "2n", 0.2656, 0.5, 0.2633]], "relaxed_in": "r²SCAN", "starting_structure": "a calculated one from the Alexandria database"}, "values": {"filled_shells": {"Mn 3d": {"electrons_per_atom": 5.3, "centre_eV": -3.26, "lower_mark_eV": -4.5, "upper_mark_eV": -1.4}, "Ti 3d": {"electrons_per_atom": 2.6, "centre_eV": -3.01, "lower_mark_eV": null, "upper_mark_eV": -0.6}, "Se 4p": {"electrons_per_atom": 4.9, "centre_eV": -3.15, "lower_mark_eV": -4.9, "upper_mark_eV": -1.3}}, "states_at_the_fermi_level_per_eV_per_atom": 0.15, "mean_states_per_eV_per_atom_in_ranges_from_the_fermi_level": {"−1.5 to 0 eV": 0.29, "−0.3 to 0 eV": 0.28, "0 to 0.3 eV": 0.15, "0 to 1.5 eV": 0.5}, "shares_at_the_fermi_level_percent": {"Se 4p": 50, "Ti 3d": 33, "Mn 3d": 14, "the rest": 3}, "states_at_the_fermi_level_per_eV_per_atom_of_its_element": {"Mn 3d": 0.18, "Ti 3d": 0.4, "Se 4p": 0.15}}, "ground_state": {"method": "r²SCAN", "program": "our DFT code", "energy_above_hull_meV_per_atom": 17, "magnetic_order": "ferromagnetic"}, "notes_on_the_results": {"notes": ["Part of Ti 3d lies far down, among the s bands, which pull its lower mark down to −6.9 eV, so that isn't given as a value.", "Within 1.5 eV of the Fermi level the density of states, per eV and atom and averaged over about 0.1 eV, is highest (1.01) at +0.75 eV. It stays above half of that from +0.43 to +1.28 eV. Within 1.5 eV of the Fermi level it is lowest (0.064) at the upper end of that range."]}, "run_times": {"this_property": ["Our DFT code, r²SCAN single point with density of states (8 atoms, 360 k-points, 2,178-point k-mesh for the density of states, spin-polarised): 2.2 min on 16 vCPUs (Intel Xeon)."]}}